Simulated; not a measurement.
{"formula": "HgCd3Te4", "space_group": "P-4m2", "property": "electric field gradients and quadrupole couplings", "method": {"name": "r²SCAN+rVV10", "program": "dft", "known_error": "These runs use's own PAW data, which differ from the ground state's."}, "notes": ["The gradients are for atoms at rest. Vzz is the tensor's principal value of largest size. A coupling is the size of eQVzz/h, for the isotope's tabulated quadrupole moment Q (Stone, IAEA, INDC(NDS)-0833, 2021). A site's number counts its element's sites in the structure's order.", "Spin–orbit coupling is left out, which can move the gradients at and beside Hg and Te. In our tests it moved some heavy elements' by next to nothing, and Bi's in Bi₂Se₃ by over half.", "We haven't compared a gradient at Hg with measurement, so the known error doesn't cover it.", "The remaining notes are on the crystal's structure and ground state.", "The ground state's two gaps alone don't show whether spin–orbit coupling has inverted the bands.", "Without spin–orbit coupling, a narrow gap in r²SCAN+rVV10 of a compound of Sb, Te, Hg or Tl can be too wide as well as too narrow.", "With spin–orbit coupling a gap in r²SCAN+rVV10 is usually too narrow, unless the bands are inverted, so it needn't be nearer the real one than the gap without."], "caution": "Some of these results are doubtful; see the notes after them.", "values": {"sites": {"Hg": {"Vzz_1e21_V_per_m2": -0.41, "asymmetry": 0.0, "Vzz_axis": "along c", "isotope": "201Hg", "quadrupole_coupling_size_MHz": 3.84, "highest_NQR_line_MHz": 1.92}, "Cd1": {"Vzz_1e21_V_per_m2": 0.061, "asymmetry": 0.0}, "Cd2": {"Vzz_1e21_V_per_m2": -0.198, "asymmetry": 0.03}, "Te1": {"Vzz_1e21_V_per_m2": 7.98, "asymmetry": 0.97}, "Te2": {"Vzz_1e21_V_per_m2": 0.066, "asymmetry": 0.66}}}, "structure": {"cell": {"a": 4.611, "c": 13.03}, "sites": [["Hg", "1a", 0, 0, 0], ["Cd", "1d", 0, 0, 0.5], ["Cd", "2f", 0.5, 0.5, 0.2501], ["Te", "2g", 0, 0.5, 0.1256], ["Te", "2g", 0, 0.5, 0.625]], "relaxed_in": "r²SCAN+rVV10", "starting_structure": "a calculated one from the Alexandria database"}, "ground_state": {"method": "r²SCAN+rVV10", "program": "dft", "energy_above_hull_meV_per_atom": 3, "magnetic_order": "none"}, "notes_on_the_results": {"notes": ["Where the asymmetry is near 1, Vzz's sign and axis say little."]}, "run_times": {"this_property": ["r²SCAN+rVV10 single point with electric field gradients (8 atoms, 128 k-points): 11 s on 4 vCPUs (Intel Xeon)."]}}